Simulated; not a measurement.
{"formula": "Ba3Ag2Zn", "space_group": "P4/mmm", "property": "optical response and colour of a metal", "method": {"name": "r²SCAN", "program": "dft", "known_error": "In our tests on 21 metals, its reflectance near 633 nm missed the measured one by 4 percentage points in the median, but by 19 to 28 in copper, TiN and AuAl₂, and in an earlier test by 38 in VN."}, "notes": ["The spectrum is that of independent particles, without local fields or spin–orbit coupling. The free electrons' damping isn't calculated, but taken as 0.1 eV. The transitions between bands are smeared by 0.1 eV, and their lifetimes, which would smooth peaks and dips, are left out.", "A reflectance is a flat surface's at normal incidence, and the colour is that of its mirror reflection in daylight. They and ε are means over polarisations. The film is free-standing and has that mean ε, and the sunlight is AM1.5G. The sphere is far smaller than the wavelength, and a value for a range is a mean over photon energy. The dip is the lowest clear local minimum from 390 to 750 nm, and its place is only rough.", "r²SCAN puts the filled d bands of Ag too high, so any transitions from them begin too low, in a true metal by some tenths of an eV.", "The lowest plasmon is taken as the first energy at which ε₁ rises through zero with an ε₂ under 2, or under 5 if that zero is sharp. The strongest peak of energy loss can lie far higher. Over 8 eV ε₁ often grazes zero, so the plasmon can be many eV wide, and another zero could have counted. Its energy hasn't been tested against measurement."], "structure": {"cell": {"a": 4.062, "c": 12.399}, "sites": [["Ba", "1a", 0, 0, 0], ["Ba", "2g", 0, 0, 0.3363], ["Ag", "2h", 0.5, 0.5, 0.1666], ["Zn", "1d", 0.5, 0.5, 0.5]], "relaxed_in": "r²SCAN", "starting_structure": "a guess, made by putting other elements into a structure that a learned potential had relaxed, and scaling its cell"}, "values": {"unscreened_plasma_energy_of_free_electrons_eV": 3.75, "least_unscreened_plasma_energy_over_polarisations_eV": 3.59, "polarisation_of_plasmon_and_onset": "none, as they are those of the mean ε", "lowest_plasmon_eV": 8.33, "interband_onset_eV": null, "reflectance_percent": {"450 nm": 55, "550 nm": 37, "633 nm": 31, "650 nm": 34}, "permittivity_at_633_nm": {"ε1": 0.75, "ε2": 5.6}, "dip_in_reflectance": {"wavelength_nm": 610, "reflectance_percent": 29}, "interband_ε2": {"0.5 eV": 44, "0.75 eV": 13, "1 eV": 9.0, "1.25 eV": 11, "1.5 eV": 9.3, "2 eV": 5.7, "3 eV": 6.1, "5 eV": 3.9}, "colour_CIELAB": {"L*": 67, "a*": -2, "b*": -18, "C*": 18}, "sunlight_absorbed_by_an_opaque_piece_percent": 45, "daylight_through_a_10_nm_film_percent": 43, "width_of_hyperbolic_range_eV": 0.0, "absorption_of_a_small_sphere_in_water_um2_per_um3": {"400 to 700 nm": 28, "700 to 1350 nm": 14}, "mean_interband_ε2_from_800_to_2500_nm": 14}, "ground_state": {"method": "r²SCAN", "program": "dft", "energy_above_hull_meV_per_atom": 41, "magnetic_order": "none"}, "notes_on_the_results": {"notes": ["The free electrons' plasma energy is 3.75 eV (3.8 across c and 3.6 along c). The mean ε₁ first rises through zero at 1.92 eV, but with an ε₂ of 5.5 that is too damped to count as a plasmon. The lowest zero that is sharp, or has little loss, is the plasmon at 8.33 eV.", "Up to 8 eV, the mean ε₂ of the transitions between bands has local peaks of 14 at 2.5 eV and 1.9 at 7.0 eV. It is already over 1 at 0.3 eV, the lowest energy that is looked at, so no onset is given. A clear window, in which it stays under 1 just above the plasmon, is looked for only where the plasmon lies under 5 eV.", "At 633 nm, by axis, ε is 1.4 + 5.7i across c and −0.46 + 5.5i along c. Depending on the polarisation, it reflects 29% across c and 34% along c, a contrast of 6 points by the unrounded values.", "Between 0.5 and 5 eV, a small sphere of it in water absorbs with its most prominent peak at 1.81 eV, where its cross-section for each volume is 31 μm² per μm³ and ε is −3.4 + 6.0i for the polarisation that absorbs most. By 5 eV that cross-section has risen further, to 98. The sphere's plasmon needs ε₁ near −3.5 and a small ε₂.", "From 3.61 eV to 3.80 eV, ε₁ is negative for one polarisation and positive for another, and that is the widest of several such stretches. But to count as hyperbolic it has to be larger in size than ε₂ in both, and no such range is 0.05 eV wide. Within that stretch it comes nearest at 3.68 eV, where ε is −1.1 + 4.4i across c and 0.24 + 4.7i along c.", "The remaining notes are on the crystal's structure and ground state.", "Another structure of this formula, one from Alexandria in space group Pnma, lies 14 meV per atom below the crystal."]}, "run_times": {"this_property": ["r²SCAN single point with independent-particle optics (6 atoms, 288 k-points, 112 bands, k·p interpolation between the k-points): 2.0 min on 4 vCPUs (Intel Xeon)."]}}